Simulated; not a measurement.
{"formula": "Ca4VF10", "space_group": "C2/m", "property": "refractive index and optical absorption", "method": {"name": "r²SCAN+U by independent particles, moved to HSE06's gap, without excitons, local fields, phonons or spin–orbit coupling", "program": "dft", "known_error": "We have no test on magnets, and in our tests on 54 other crystals with direct gaps over 1.2 eV, it missed the refractive index measured below the gap by 3% on average."}, "notes": ["In a magnet one shift for all transitions is crude, and those within an ion's own shell, which colour many such crystals, are missing.", "The onsets share the error of HSE06's gap. In our tests on 44 magnetic insulators of 3d metals, HSE06 missed the measured gap, mostly an edge of absorption, by 0.7 eV on average, and was usually too wide.", "The remaining notes are on the crystal's structure and ground state.", "In our tests on five chlorides and bromides, the gap in r²SCAN with a U was up to 1.5 eV too narrow. We have tested no fluoride, whose gap may be several eV too narrow.", "r²SCAN+U can choose the wrong magnetic order, or give one to a crystal that really has none."], "caution": "Some of these results are doubtful; see the notes after them.", "values": {"refractive_index_at_long_wavelengths": 1.49, "electronic_permittivity": 2.23, "refractive_index_at_589_nm": 1.5, "refractive_index_at_589_nm_by_polarisation": {"at 29° from a": 1.5, "along b": 1.51, "at 23° from c": 1.51}, "birefringence_at_long_wavelengths": 0.01, "birefringence_at_589_nm": 0.01, "abbe_number": 84, "onset_of_direct_absorption_at_1_per_μm_eV": 5.08, "onset_above_band_gap_eV": 1.28, "onset_of_direct_absorption_at_10_per_μm_eV": 9.37, "direct_absorption_at_589_nm_per_μm": 0, "efficiency_of_an_ideal_solar_cell_0.5_μm_thick_by_direct_absorption_percent": 0.0}, "structure": {"cell": {"a": 6.841, "b": 3.722, "c": 15.459, "beta": 96.68}, "sites": [["Ca", "4i", 0.1969, 0, 0.6026], ["Ca", "4i", 0.409, 0, 0.1918], ["V", "2a", 0, 0, 0], ["F", "4i", 0.0643, 0, 0.1391], ["F", "4i", 0.1487, 0, 0.4491], ["F", "4i", 0.2453, 0, 0.7565], ["F", "4i", 0.3619, 0, 0.0425], ["F", "4i", 0.4575, 0, 0.3458]], "relaxed_in": "r²SCAN+U (U = 1 eV on V)", "starting_structure": "a calculated one from the Alexandria database"}, "ground_state": {"method": "r²SCAN+U", "program": "dft", "energy_above_hull_meV_per_atom": 50, "magnetic_order": "antiferromagnetic"}, "notes_on_the_results": {"notes": ["Every transition is moved up by 1.13 eV, which makes the least direct gap 3.86 eV, as in HSE06. The band gap in HSE06 is 3.80 eV, and without phonons nothing is absorbed between the two.", "The transition across r²SCAN+U's least direct gap is forbidden or nearly so: its Kane energy 2|p|²/m is under 0.01 eV. No transition at that point up to 3.0 eV higher has a mean Kane energy of 1 eV.", "Direct absorption that is under 1 per μm, but can still matter in a thick piece, begins at the least direct gap of 3.86 eV.", "Some polarisation reaches 1 per μm at 4.98 eV, but from 5.28 to 5.48 eV none does, and only at 5.86 eV do they all. The first polarisation lies along b and the last along b, 0° apart. In between, the strongest absorption falls back to 0.65 per μm, at 5.36 eV.", "A weaker band lies below the main absorption, and the onset at 1 per μm may be either's.", "The remaining notes are on the crystal's structure and ground state.", "The crystal's relaxation began in space group R-3m with 15 atoms in the primitive cell, and didn't keep that symmetry."]}, "run_times": {"this_property": ["HSE06 single point with band energies (30 atoms, 36 k-points, bands at 3 k-points, spin-polarised): 81 s on 16 vCPUs (AMD EPYC).", "r²SCAN+U single point with independent-particle optics (30 atoms, 100 k-points, 50-point k-mesh for the optics, 259 bands, k·p interpolation between the k-points, spin-polarised): 99 s on 16 vCPUs (AMD EPYC).", "r²SCAN+U single point with independent-particle optics (30 atoms, 100 k-points, 1 k-point for the optics, 96 empty bands, spin-polarised): 41 s on 16 vCPUs (AMD EPYC).", "Together these used 59 vCPU-minutes."]}}